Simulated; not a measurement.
{"formula": "Bi2MgInO6", "space_group": "R3", "property": "band gap", "method": {"name": "HSE06, without phonons or spin–orbit coupling, but for the values that name the coupling", "program": "dft", "known_error": "We have no test on such magnets, and in our tests on 44 magnetic insulators of 3d metals HSE06 missed the measured gap by 0.7 eV on average."}, "notes": ["The least direct gap is taken within one spin.", "HSE06's band edges were sought on its k-mesh, at points where the ground state's bands lie at or near their edges, and where its own levels pointed to a narrower gap. So a place that symmetry doesn't fix is usually taken from those bands, and is only rough.", "That is with the moments along c, and is only an estimate, since a magnet's band edges may be other states in the two methods.", "Coordinates of k are in the reciprocal axes of the conventional cell.", "The remaining notes are on the crystal's structure and ground state.", "r²SCAN can choose the wrong magnetic order, or give one to a crystal that really has none."], "caution": "The crystal's structure or ground state is in some doubt; see the notes after the results.", "structure": {"cell": {"a": 5.666, "c": 14.565}, "sites": [["Bi", "3a", 0, 0, 0], ["Bi", "3a", 0, 0, 0.4911], ["Mg", "3a", 0, 0, 0.7106], ["In", "3a", 0, 0, 0.2133], ["O", "9b", 0.063, 0.6969, 0.2771], ["O", "9b", 0.0782, 0.3586, 0.7733]], "relaxed_in": "r²SCAN", "starting_structure": "a calculated one from the Alexandria database"}, "values": {"band_gap_eV": 0.86, "gap_type": "between opposite spins", "valence_top_at": "near k = (0.03, 0.27, 1.47)", "conduction_bottom_at": "Γ", "least_direct_gap_eV": 1.12, "least_direct_gap_at": "zone-boundary point k = (0, 0, 1.5)", "band_gap_with_spin_orbit_eV": 0.85, "sizes_of_the_largest_moments_within_atomic_spheres_μB": {"O": 0.19, "Bi": 0.11}}, "ground_state": {"method": "r²SCAN", "program": "dft", "energy_above_hull_meV_per_atom": 85, "band_gap_eV": 0.28, "band_gap_with_spin_orbit_eV": 0.27, "magnetic_order": "ferromagnetic", "kind_of_order_is_decided_in_this_method": false}, "notes_on_the_results": {"notes": ["The valence top is in the majority spin, and the conduction bottom in the other.", "The gap with spin–orbit coupling is HSE06's, less the 0.01 eV that the coupling takes from the gap in r²SCAN on this structure.", "The coupling changes the ground state's gap by at most a third, and on average narrows its direct gaps by under a third of the least one, so the bands are taken not to be inverted by it.", "The remaining notes are on the crystal's structure and ground state.", "The magnetic order is undecided, since the lowest states are too close to rank with confidence.", "The gap depends on the order: in r²SCAN and on the same k-points, another state, with opposed spins and no net moment, has a gap that is 0.08 eV wider.", "By the formula's charges, its Bi has a partly filled s shell, so in the real crystal those ions may split into two valences, and have no moments. In our tests the lowest forms of BaBiO₃, SrBiO₃ and BiO₂ had two Bi sites and no moments."]}, "run_times": {"this_property": ["HSE06 single point with band energies, 2 runs (10 atoms, 4×4×4 k-mesh, spin-polarised): 39 s (bands at 3 k-points) and 46 s (bands at 2 k-points) on 16 vCPUs (AMD EPYC)."]}}